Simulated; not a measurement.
{"formula": "Ca4HoO(BO3)3", "space_group": "Cm", "property": "dielectric response", "method": {"name": "r²SCAN perturbation theory, at 0 K", "program": "our DFT code", "known_error": "In our tests against measurements, in r²SCAN, electronic permittivities of main-group and closed-shell compounds were typically 4% too high (65 crystals), and static ones under 20 were 4% off (85, mostly measured at room temperature); in oxides with 4f in the core, three electronic ones were within 7% and four static ones under 30 were 1 to 22% off."}, "notes": ["The indices and the reflectance, at normal incidence, hold well below the gap and above the vibrations, and the polarisability is by Clausius and Mossotti's relation. A single permittivity is a mean over directions, and the single index and the reflectance follow from the mean electronic permittivity. The principal indices are listed lowest first, and the birefringence is their spread.", "Tensors have x along a and y in the plane of a and b, and a Born tensor is that of the atom at its site's listed position, with a row for each direction of the field. An element's sites are numbered in the structure's order.", "The listed frequencies are harmonic, at Γ and transverse, with each degenerate set given once. Stability away from Γ wasn't calculated.", "The static permittivity is for a cell that keeps its shape, so it leaves out any part from a piezoelectric strain.", "The remaining notes are on the crystal's structure and ground state.", "Ho is calculated as trivalent, with its 4f electrons held in the core, so their moment and levels are left out. Its PAW file is pslibrary's, regenerated with an added f projector that was set by agreement with VASP.", "The gap in r²SCAN is usually too narrow, but the 4f levels that are left out, above all Pr's and Tb's, can really lie inside a wide gap, and make the real one narrower still."], "structure": {"cell": {"a": 8.05, "b": 15.956, "c": 3.514, "beta": 101.18}, "sites": [["Ca", "4b", 0, 0.1119, 0], ["Ca", "4b", 0.1198, 0.317, 0.324], ["Ho", "2a", 0.3619, 0, 0.6757], ["B", "2a", 0.7306, 0, 0.3717], ["B", "4b", 0.3078, 0.1936, 0.7534], ["O", "2a", 0.1912, 0, 0.0971], ["O", "2a", 0.556, 0, 0.2751], ["O", "4b", 0.1487, 0.1731, 0.5569], ["O", "4b", 0.3172, 0.4253, 0.42], ["O", "4b", 0.331, 0.2679, 0.9529], ["O", "4b", 0.4432, 0.14, 0.7471]], "relaxed_in": "r²SCAN", "starting_structure": "a calculated one from the Open Quantum Materials Database"}, "values": {"static_permittivity": 10.2, "electronic_permittivity": 3.03, "ionic_permittivity": 7.14, "refractive_index": 1.74, "principal_refractive_indices": [1.716, 1.747, 1.754], "birefringence": 0.038, "reflectance_below_the_gap": 0.073, "electronic_polarisability_Å3_per_formula_unit": 21.3, "static_permittivity_tensor": [[8.98, 0, 0.98], [0, 11.3, 0], [0.98, 0, 10.3]], "electronic_permittivity_tensor": [[3.05, 0, 0.05], [0, 3.05, 0], [0.05, 0, 2.97]], "born_charges_e": [{"site": "Ca1", "mean": 2.42, "tensor": [[2.51, -0.12, 0.04], [-0.09, 2.35, -0.01], [0.05, -0.04, 2.42]]}, {"site": "Ca2", "mean": 2.38, "tensor": [[2.39, -0.11, 0.03], [-0.1, 2.41, -0.07], [0.03, -0.05, 2.33]]}, {"site": "Ho", "mean": 3.68, "tensor": [[3.24, 0, -0.28], [0, 3.56, 0], [-0.23, 0, 4.24]]}, {"site": "B1", "mean": 2.09, "tensor": [[2.86, 0, 0.59], [0, 2.83, 0], [0.53, 0, 0.56]]}, {"site": "B2", "mean": 1.95, "tensor": [[2.32, -0.38, 0.54], [-0.41, 2.21, 0.77], [0.55, 0.75, 1.31]]}, {"site": "O1", "mean": -2.3, "tensor": [[-2.3, 0, 0.1], [0, -1.88, 0], [0.07, 0, -2.71]]}, {"site": "O2", "mean": -2.03, "tensor": [[-2.85, 0, -0.24], [0, -1.45, 0], [-0.2, 0, -1.79]]}, {"site": "O3", "mean": -1.86, "tensor": [[-2.06, -0.22, -0.45], [-0.21, -1.72, -0.12], [-0.43, -0.13, -1.79]]}, {"site": "O4", "mean": -1.88, "tensor": [[-1.96, 0.4, -0.15], [0.4, -2.31, 0.11], [-0.14, 0.08, -1.36]]}, {"site": "O5", "mean": -1.86, "tensor": [[-1.64, 0, -0.11], [0, -2.29, -0.47], [-0.11, -0.49, -1.65]]}, {"site": "O6", "mean": -1.88, "tensor": [[-2.02, 0.31, 0.01], [0.28, -2.19, -0.19], [-0.03, -0.11, -1.41]]}], "infrared_active_frequencies_cm-1": [61, 93, 105, 112, 128, 137, 145, 152, 162, 175, 198, 213, 241, 244, 245, 249, 254, 264, 272, 282, 294, 296, 301, 304, 306, 312, 313, 324, 330, 341, 378, 383, 464, 589, 599, 602, 612, 625, 631, 738, 744, 746, 938, 941, 952, 1232, 1259, 1275, 1294, 1318, 1358], "permittivity_that_each_adds": [0.06, 0.39, 0.02, 0.26, 0.07, 0.58, 0.17, 0.12, 0.22, 0.41, 0.2, 0.27, 0.23, 0.56, 0.01, 0.24, 0.43, 0.05, 0.03, 0.15, 0.25, 0.07, 0.31, 0.03, 0.13, 0.2, 0.05, 0.62, 0.22, 0.07, 0.02, 0.19, 0.07, 0.01, 0.0, 0.0, 0.01, 0.0, 0.01, 0.02, 0.01, 0.04, 0.0, 0.0, 0.0, 0.1, 0.15, 0.09, 0.0, 0.0, 0.0], "other_optical_frequencies_cm-1": [], "highest_polar_longitudinal_frequency_cm-1": 1367}, "ground_state": {"method": "r²SCAN", "program": "our DFT code", "energy_above_hull_meV_per_atom": 5, "magnetic_order_without_4f_moments": "none"}, "notes_on_the_results": {"notes": ["Of the 7.14 that the ions add to the mean permittivity, 0.62 comes from the vibration at 324 cm⁻¹ (kinetic energy 62% O and 31% Ca) and 0.58 from that at 137 cm⁻¹ (56% Ca and 35% O). The lowest vibration that adds 0.1 or more is at 93 cm⁻¹ (52% Ho, 27% O and 18% Ca), and adds 0.39. The polar vibrations' mean frequency, weighted by what each adds and taken over inverse squares, is 189 cm⁻¹. That leaves out those under 93 cm⁻¹, which together add only 0.06.", "The lowest optical vibration's kinetic energy is 46% O, 31% Ca and 22% Ho, and the highest one's 70% B and 30% O."]}, "run_times": {"this_property": ["Our DFT code, r²SCAN DFPT Γ-point phonons, permittivity and Born charges with their ground state (18 atoms, 48 k-points): 8.1 min on 16 vCPUs (AMD EPYC)."]}}